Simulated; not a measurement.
{"formula": "Ba4Ni3CoS8", "space_group": "Amm2", "property": "altermagnetism and spin splitting", "method": {"name": "r²SCAN", "program": "dft", "known_error": "Its classing of a given order agreed with a second analysis for all 137 antiferromagnets in our tests, so it is as sure as the calculated order and structure."}, "notes": ["The remaining notes are on the crystal's structure and ground state.", "Without a U, r²SCAN can turn an insulating sulfide or selenide with moments into a metal, as r²SCAN did GaV₄S₈ in our tests, though most such metals had no gap in HSE06 either.", "r²SCAN can give a metal moments that are too large, or that the real one lacks, and can choose the wrong order."], "caution": "The crystal's structure or ground state is in some doubt; see the notes after the results.", "structure": {"cell": {"a": 4.514, "b": 9.005, "c": 17.783}, "sites": [["Ba", "2a", 0, 0, 0], ["Ba", "2a", 0, 0, 0.4985], ["Ba", "4e", 0.5, 0.247, 0.1957], ["Ni", "2a", 0, 0, 0.3066], ["Ni", "4e", 0.5, 0.2508, 0.89], ["Co", "2a", 0, 0, 0.8038], ["S", "2a", 0, 0, 0.1769], ["S", "2a", 0, 0, 0.6762], ["S", "2b", 0.5, 0, 0.3479], ["S", "2b", 0.5, 0, 0.8489], ["S", "4d", 0, 0.2492, 0.8488], ["S", "4e", 0.5, 0.2497, 0.5195]], "relaxed_in": "r²SCAN", "starting_structure": "a calculated one from the Alexandria database"}, "values": {"is_altermagnet": false, "largest_spin_moment_within_a_sphere_μB": 2.16}, "ground_state": {"method": "r²SCAN", "program": "dft", "energy_above_hull_meV_per_atom": 29, "magnetic_order": "antiferromagnetic"}, "notes_on_the_results": {"notes": ["In the calculated order, spins are opposed in half of the Ni1–Ni2 pairs at 3.51 Å and in half of the Co–Ni2 pairs at 3.54 Å. An element's sites are numbered as they come in the structure. The real crystal's pattern can be another.", "It isn't an altermagnet, since a translation takes one spin's atoms to the other's, which makes the two spins' bands the same at every k-point. None of the orders that were searched is one.", "The remaining notes are on the crystal's structure and ground state.", "In its magnetic order, a distortion strains the crystal by up to 0.3% and shifts atoms by up to 0.02 Å, which is averaged out in the structure that is given."]}}